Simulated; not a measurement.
{"formula": "Mn5Si", "space_group": "P4/mmm", "property": "plasma frequency and Fermi velocity", "method": {"name": "r²SCAN", "program": "The DFT code and BoltzTraP2 26.3.1", "known_error": "In our tests on 28 metals, its plasma frequencies missed the measured ones by 13% in the median and were mostly too high, most of all in the magnets Fe and FeSn, at 1.7 and 2.6 times the measured."}, "notes": ["BoltzTraP2 interpolated the bands from 2200 irreducible k-points. The sums over the Fermi surface are at 300 K, without spin–orbit coupling. The plasma frequency is Drude's, unscreened. All electrons are taken to have one mean free path λ, which isn't calculated. Correlations that make electrons heavier are left out.", "These are the figures of the magnetic order that is given, and can change much with that order.", "The remaining notes are on the crystal's structure and ground state.", "r²SCAN can give a metal moments that are too large, or that the real one lacks, and can choose the wrong order.", "r²SCAN's large moments on Mn made several metals' volumes over 5% too large in our tests."], "caution": "The crystal's structure or ground state is in some doubt; see the notes after the results.", "structure": {"cell": {"a": 2.691, "c": 10.801}, "sites": [["Mn", "1a", 0, 0, 0], ["Mn", "2g", 0, 0, 0.3541], ["Mn", "2h", 0.5, 0.5, 0.1806], ["Si", "1d", 0.5, 0.5, 0.5]], "relaxed_in": "r²SCAN", "starting_structure": "a calculated one from the Alexandria database"}, "values": {"plasma_frequency_eV": 3.47, "rms_fermi_velocity_1e5_m_per_s": 3.29, "resistivity_times_mean_free_path_1e-16_ohm_m2": 14.5, "lowest_plasma_frequency_eV": 2.66, "highest_plasma_frequency_eV": 3.81, "resistivity_times_mean_free_path_along_best_axis_1e-16_ohm_m2": 12.0, "resistivity_times_mean_free_path_along_worst_axis_1e-16_ohm_m2": 24.6}, "ground_state": {"method": "r²SCAN", "program": "dft", "energy_above_hull_meV_per_atom": 106, "magnetic_order": "antiferromagnetic", "kind_of_order_is_decided_in_this_method": false}, "notes_on_the_results": {"notes": ["The plasma frequency is 3.81 eV in the ab plane and 2.66 along c, with a root mean square of 3.47. On their own k-mesh, these sums have 0.56 states per eV and atom at the Fermi level.", "The resistivity times λ is 12.0 × 10⁻¹⁶ Ω m² in the ab plane and 24.6 along c, with a harmonic mean of 14.5.", "The remaining notes are on the crystal's structure and ground state.", "Another structure of this formula, one from Alexandria in space group Amm2, lies 62 meV per atom below the crystal.", "The magnetic order is undecided, since the lowest states are too close to rank with confidence."]}, "run_times": {"this_property": ["r²SCAN single point with band energies, 14 runs (12 atoms, 676 k-points, spin-polarised): from 20 s (bands at 440 k-points) to 56 s (bands at 320 k-points) on 16 vCPUs, summing to 7.4 min.", "BoltzTraP2, band interpolation and Boltzmann transport, 5 runs (12 atoms, 20 bands): from 6 s (77 irreducible k-points) to 40 s (2,200 irreducible k-points) on 4 vCPUs (AMD EPYC), summing to 72 s.", "Together these used 2.1 vCPU-hours."]}}